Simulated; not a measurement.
{"formula": "BaPdO2", "space_group": "Cmcm", "property": "relaxed structure and formation energy", "method": {"name": "r²SCAN", "program": "dft", "known_error": "On oxides and halides in our tests, it missed measured formation enthalpies by 0.07 eV per atom and volumes by 1% on average. Its competing phases and elements may have used any of our builds. Put on one zero, their energies agreed within 0.13 meV per atom in nine of ten, but about one magnetic run in fifty ended in another state."}, "notes": ["A learned potential took the relaxation's first steps, and DFT finished it. No distortion of lower symmetry was looked for, except any that an order of spins or orbitals brings, so the crystal may be unstable against one.", "The hull is built from a list of measured and predicted phases of these elements, in the same method. Most of those were relaxed by a learned potential and then loosely by DFT, which in a few left the potential's cell as it was.", "In our tests the cohesive energies of 22 transition metals missed by 0.4 eV per atom on average, and a compound carries its elements' errors in proportion.", "The formation energy is relative to bcc Ba, fcc Pd (ferromagnetic in r²SCAN, unlike the real metal; the moments lower that metal by about 10 meV per Pd atom) and O₂ molecules."], "caution": "Some of these results are doubtful; see the notes after them.", "values": {"formation_energy_eV_per_atom": -1.793, "energy_above_hull_meV_per_atom": 31, "cohesive_energy_eV_per_atom": 4.75, "band_gap_eV": 1.03, "gap_is_direct": false, "least_direct_gap_eV": 1.27, "density_g_per_cm3": 6.49, "volume_Å3_per_atom": 17.63, "magnetic_order": "none", "dimensions_of_bonding": 3, "is_polar": false, "nearest_neighbours_Å": {"Pd–O": 2.04, "Ba–O": 2.69}, "neighbours": {"Ba": "8 O (2 at 2.69, 2 at 2.73 and 4 at 3.14 Å) [distorted BaO₈ cube]", "Pd": "4 O at 2.04 Å and 2 Pd at 2.65 Å [PdO₄ square, angles 83 to 97°]", "O": "2 Pd at 2.04 Å (81° apart) and 4 Ba (1 at 2.69, 1 at 2.73 and 2 at 3.14 Å)"}, "shortest_distances_of_other_pairs_Å": {"Ba–Pd": 3.42, "Ba–Ba": 3.85}, "lowest_mixture_of_other_formulas": [{"formula": "Ba4Pd3O9", "space_group": "P1", "share_of_atoms": 0.667, "formation_energy_eV_per_atom": -1.891, "structure_is_by_analogy": true}, {"formula": "Ba2PdO3", "space_group": "Immm", "share_of_atoms": 0.25, "formation_energy_eV_per_atom": -2.196, "structure_is_from": "the Materials Project"}, {"formula": "Pd", "share_of_atoms": 0.083}], "energy_above_that_mixture_meV_per_atom": 16}, "structure": {"cell": {"a": 5.855, "b": 9.1, "c": 5.294}, "sites": [["Ba", "4c", 0, 0.3467, 0.25], ["Pd", "4a", 0, 0, 0], ["O", "8g", 0.2305, 0.0857, 0.25]], "relaxed_in": "r²SCAN", "before_relaxation": {"source": "a calculated one from the Alexandria database", "space_group": "Cmcm", "cell": {"a": 5.934, "b": 9.223, "c": 5.395}, "sites": [["Ba", "4c", 0, 0.346, 0.25], ["Pd", "4a", 0, 0, 0], ["O", "8g", 0.23, 0.0851, 0.25]]}}, "notes_on_the_results": {"notes": ["In a separate calculation of its elastic constants at 0 K, a strain lowered the structure's energy, so it came out mechanically unstable. These values are for it undistorted.", "Through its 8 O, Ba shares faces with 2 Ba, edges with 6 Ba and 6 Pd, and corners with 4 Ba and 4 Pd. Through its 4 O, Pd shares edges with 6 Ba and 2 Pd, and corners with 4 Ba.", "The crystal lies 31 meV per atom above another structure of this formula, one from our own calculations in space group Pnma. That structure has a formation energy of −1.825 eV per atom and 18.8 Å³ per atom, and is listed with 16 atoms in its primitive cell. On its own mesh of k-points, that structure's gap is 1.9 eV in r²SCAN.", "The relaxed crystal is itself among the listed phases, one from Alexandria.", "No moments survive from a start with parallel spins.", "The band gap is indirect, from Γ to a point near k = (0.5, 0.5, 0.33). The least direct gap lies at Γ. Here k is in the reciprocal axes of the conventional cell.", "In our tests on compounds of Rh, Ir, Pd, Pt or Au with oxygen or a halogen, so narrow a gap in r²SCAN was typically 45 to 65% narrower than HSE06's, which may itself be too wide."]}, "run_times": {"relaxation_and_ground_state": ["The learned potential PET-MAD, first guess at the structure, which DFT may not use (8 atoms): 16 s on 4 vCPUs (Intel Xeon).", "r²SCAN single point, 2 runs (8 atoms): 8 s (72 k-points, spin-polarised) and 12 s (256 k-points) on 4 vCPUs (AMD EPYC).", "r²SCAN relaxation (8 atoms, 72 k-points, 5 steps): 10 s on 4 vCPUs (AMD EPYC).", "r²SCAN single point with band energies, 2 runs (8 atoms, 72 k-points): 7 s (bands at 27 k-points) and 10 s (bands at 85 k-points) on 4 vCPUs (AMD EPYC).", "Together these used 4.2 vCPU-minutes."]}}